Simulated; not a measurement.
{"guest": "Rh", "face": "Ta(110)", "about": "Rh in place of Ta, from the face inwards. That bears on whether it gathers at the face of a growing film of Ta, or is buried in it.", "method": "Plane-wave PAW DFT in VASP 6.6.1, with its usual datasets at 450 eV. rev-vdW-DF2 made the structures, from the proposals of the learned potential PET-MAD. RPBE, BEEF-vdW and r²SCAN+rVV10 are single points on those, with all lengths scaled to each one's own lattice. The face is an ideal one, in a small cell with no other defect, and energies are electronic unless they say otherwise. The slab is Ta48, 11.6 Å thick with its lowest 16 atoms held, in a cell of 0.62 nm² by 25.2 Å. Its k-mesh is 3×3 for structures and 4×4 shifted for energies, which are extrapolated from a Gaussian smearing of 0.2 eV, and have a dipole correction. The slab's runs have no spin, and each state was tested for a magnet from one start in rev-vdW-DF2. Against rev-vdW-DF2's, lengths are +1.2% in RPBE, +0.7% in BEEF-vdW, +0.1% in r²SCAN+rVV10. The guest is counted from solid Rh, and the atom that it replaces from solid Ta.", "search": "One Ta atom was replaced in each of 3 of its planes. At each site, PET-MAD relaxed 32 starts up to 1.5 Å off the site, and DFT the lowest one or two that stayed within 2.4 Å of it and left the other atoms on theirs. Any structure in which whole planes of the film had slid was set aside, even if lower, since these values are for the unfaulted film. The guest may be lower between the atoms, on top of the face, or where a neighbour has filled the site, none of which is sought here, and nor is any barrier.", "known_errors": ["Our check against measurements, mostly quoted ones, had only lone atoms in pure metals, with no halogen and only two on a lattice site. It added the interstitials' zero-point energies. For the deepest H's energy against the enthalpy of solution in the bulk, in 14 cases (H), rev-vdW-DF2 was off by a mean 0.11 eV (24% of their mean size), and by 21% in the changes between them, which met our mark. The first figure is 42% in RPBE, 52% in BEEF-vdW and 23% in r²SCAN+rVV10. For the face's state against the deepest, beside the enthalpy of segregation, in 15 cases (C, S, Si and H), rev-vdW-DF2 was off by a mean 0.29 eV (23% of their mean size), and by 56% in the changes between them, which missed our mark. The first figure is 25% in RPBE, 25% in BEEF-vdW and 30% in r²SCAN+rVV10. Those on a lattice site were off by 0.70 eV (50%) and 0.75 eV (79%), against measurements that we had marked beforehand as weak.", "In random samples, the differences between a case's states and tops moved by a mean 0.01 eV (1% of their mean size) and at most 0.10 eV, in 174 cases, with two more k-points each way in rev-vdW-DF2. Lone atoms' formation energies then moved by a mean 0.01 eV (1% of their mean size) and at most 0.14 eV, in 171 cases. The Bader charges' grid wasn't tested.", "Our DFT code, a second code with its own datasets, differed on the energies between states and tops by a mean 0.02 eV (1% of their mean size) and at most 0.14 eV, in 122 cases, and in r²SCAN+rVV10 by a mean 0.02 eV (1% of their mean size) and at most 0.15 eV, in 122 cases. It didn't repeat the formation energies.", "On lattice sites, a larger slab moved those differences in rev-vdW-DF2 by a mean 0.11 eV (13% of their mean size) and at most 0.53 eV, in 18 cases, and the formation energies by a mean 0.09 eV (5% of their mean size) and at most 0.59 eV, in 20 cases.", "Between the atoms, a larger slab moved those differences in rev-vdW-DF2 by a mean 0.08 eV (4% of their mean size) and at most 0.37 eV, in 9 cases, and the formation energies by a mean 0.05 eV (4% of their mean size) and at most 0.20 eV, in 9 cases.", "With three times the starts, on the same potential, 1 of 119 states and 1 of 15 tops were new or over 0.05 eV lower."], "sites": [{"site_under_the_outermost_atoms_Å": 0.0, "the_guest_lies": "in the site", "formation_energy_eV": {"rev-vdW-DF2": -1.38, "RPBE": -1.45, "BEEF-vdW": -1.46, "r²SCAN+rVV10": -1.46, "range": "0.08 eV, 6% of their mean size", "signs": "agree"}, "energy_over_that_at_4.6_Å_eV": {"rev-vdW-DF2": -0.01, "RPBE": -0.13, "BEEF-vdW": -0.16, "r²SCAN+rVV10": -0.03, "range": "0.15 eV, of values near zero", "signs": "too near zero to tell"}, "in_rev-vdW-DF2": {"move_off_the_site_Å": 0.19, "height_over_the_clean_face's_outermost_atoms_Å": -0.19, "nearest_neighbours_Å": {"Ta": [2.62, 2.62, 2.84, 2.84, 2.84, 2.84, 3.15, 3.15]}, "bader_charge_e": -1.18, "largest_move_of_a_film_atom_Å": 0.05, "it_and_its_neighbours_Å": "Rh 0.00 0.00 -0.19; Ta 1.34 -0.95 -2.23; Ta -1.35 0.95 -2.23; Ta -0.02 -2.83 -0.01; Ta -2.67 -0.96 -0.01; Ta 2.67 0.96 -0.01; Ta 0.02 2.83 -0.01; Ta 1.37 1.94 -2.26; Ta -1.38 -1.94 -2.26"}}, {"site_under_the_outermost_atoms_Å": 2.2, "the_guest_lies": "in the site", "formation_energy_eV": {"rev-vdW-DF2": -0.89, "RPBE": -0.88, "BEEF-vdW": -0.84, "r²SCAN+rVV10": -0.97, "range": "0.13 eV, 15% of their mean size", "signs": "agree"}, "energy_over_that_at_4.6_Å_eV": {"rev-vdW-DF2": 0.48, "RPBE": 0.44, "BEEF-vdW": 0.46, "r²SCAN+rVV10": 0.46, "range": "0.04 eV, 9% of their mean size", "signs": "agree"}, "in_rev-vdW-DF2": {"move_off_the_site_Å": 0.05, "height_over_the_clean_face's_outermost_atoms_Å": -2.29, "nearest_neighbours_Å": {"Ta": [2.74, 2.74, 2.82, 2.82, 2.84, 2.84, 2.84, 2.84, 3.28, 3.28, 3.29, 3.29, 3.32, 3.32]}, "bader_charge_e": -1.24, "largest_move_of_a_film_atom_Å": 0.09, "it_and_its_neighbours_Å": "Rh 0.00 0.00 -2.29; Ta -1.32 0.93 -0.08; Ta 1.32 -0.93 -0.08; Ta 1.34 -0.95 -4.58; Ta -1.34 0.95 -4.58; Ta 0.00 2.84 -2.27; Ta 2.68 0.94 -2.27; Ta -2.68 -0.94 -2.27; Ta 0.00 -2.84 -2.27; Ta 1.36 1.93 -0.01; Ta -1.36 -1.93 -0.01; Ta 1.35 1.91 -4.60; Ta -1.35 -1.91 -4.60; Ta -2.71 1.92 -2.28; Ta 2.71 -1.92 -2.28"}}, {"site_under_the_outermost_atoms_Å": 4.6, "the_guest_lies": "in the site", "formation_energy_eV": {"rev-vdW-DF2": -1.37, "RPBE": -1.32, "BEEF-vdW": -1.3, "r²SCAN+rVV10": -1.43, "range": "0.13 eV, 10% of their mean size", "signs": "agree"}, "in_rev-vdW-DF2": {"move_off_the_site_Å": 0.04, "height_over_the_clean_face's_outermost_atoms_Å": -4.61, "nearest_neighbours_Å": {"Ta": [2.82, 2.82, 2.83, 2.83, 2.84, 2.84, 2.84, 2.84, 3.3, 3.3, 3.31, 3.31, 3.33, 3.33]}, "bader_charge_e": -1.3, "largest_move_of_a_film_atom_Å": 0.07, "it_and_its_neighbours_Å": "Rh 0.00 0.00 -4.61; Ta 1.34 -0.94 -6.91; Ta -1.33 0.94 -6.91; Ta -1.34 0.95 -2.31; Ta 1.34 -0.95 -2.31; Ta 0.01 -2.84 -4.61; Ta 2.68 0.94 -4.61; Ta -2.68 -0.94 -4.61; Ta -0.01 2.84 -4.61; Ta 1.35 1.91 -2.29; Ta -1.35 -1.91 -2.29; Ta -1.35 -1.92 -6.95; Ta 1.36 1.92 -6.95; Ta 2.72 -1.92 -4.61; Ta -2.72 1.93 -4.61"}}], "run_times": ["rev-vdW-DF2 single points on a crystal at several volumes in VASP, 2 runs (1 atoms): 361 to 398 s each on 16 vCPUs (AMD EPYC).", "RPBE single points on a crystal at several volumes in VASP, 2 runs (1 atoms): 25 to 28 s each on 16 vCPUs (AMD EPYC, Intel Xeon).", "BEEF-vdW single points on a crystal at several volumes in VASP, 2 runs (1 atoms): 242 to 386 s each on 16 vCPUs (AMD EPYC, Intel Xeon).", "r²SCAN+rVV10 single points on a crystal at several volumes in VASP, 2 runs (1 atoms): 82 to 97 s each on 16 vCPUs (AMD EPYC).", "a search with the learned potential PET-MAD, 4 runs (48 atoms): 24 to 50 s each on 16 vCPUs (AMD EPYC, Intel Xeon).", "rev-vdW-DF2 relaxation of a slab in VASP, with the learned potential PET-MAD choosing the steps, 5 runs (48 atoms): 668 to 1,130 s each on 16 vCPUs (AMD EPYC).", "rev-vdW-DF2 single point on a slab in VASP, with Bader's charges by critic2, 4 runs (48 atoms): 397 to 521 s each on 16 vCPUs (AMD EPYC, Intel Xeon).", "RPBE, BEEF-vdW and r²SCAN+rVV10 single points on a slab in VASP, 4 runs (48 atoms): 1,438 to 2,792 s each on 16 vCPUs (AMD EPYC).", "rev-vdW-DF2 test for spin in VASP, 4 runs (48 atoms): 1,242 to 1,902 s each on 16 vCPUs (AMD EPYC, Intel Xeon)."]}